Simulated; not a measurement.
{"film": "NiSi", "face": "NiSi(010)", "precursor": "NiCp(NO)", "co_reactants": ["SiH2Cl2"], "abbreviations": {"CpH": "cyclopentadiene, C5H6", "Cp": "cyclopentadienyl, C5H5"}, "about": "A calculated cycle of thermal atomic layer deposition (ALD), in growth on one face of the film itself, so it says nothing of nucleation on another material. Its values are calculated, and use a measurement only where they say so. The precursor and the process may never have been tried, and volatility wasn't calculated. * marks an adsorbed species, (g) a gas and (s) a solid. Formulas show which atoms are joined, and no multiple bonds.", "caveat": "In rev-vdW-DF2's tests of this slab with Cl, CO and an adatom, a finer k-mesh than the energies' moved an energy of adsorption by up to 0.01 eV (0.9%), a wider cell (where the site was the same) by 0.05 eV (3.9%), and more held layers by 0.03 eV (2.3%), where the percentages are of those energies' mean size. Large adsorbates in the wide cell also shift the top atoms sideways, by up to 0.5 Å, which those tests don't cover. ", "series": ["Thermal ALD on NiSi(010) with SiH2Cl2, in which the metal's precursor changes", "Thermal ALD on NiSi(010) from NiCp(NO), in which the co-reactant changes", "Thermal ALD from NiCp(NO) and SiH2Cl2, in which the film or its face changes"], "conditions": "NiCp(NO) at 10 Pa for 2 s, then SiH2Cl2 at 100 Pa for 10 s, each followed by 5 s in vacuum.", "method": {"slab": "The slab was cut from the crystal at rev-vdW-DF2's lattice (a = 5.156, b = 3.364, c = 5.600 Å), and is 6.7 Å thick, with its lowest 40% of atoms held and Ni and Si outermost. In rev-vdW-DF2 its surface energy is 16% above that of the lowest face that was tried, (111), at chemical potentials midway between those of the film's equilibria with its two neighbouring solids.", "dft": "Plane-wave PAW DFT in our DFT code. Each adsorbed fragment and each step was calculated alone on a slab about 11 to 14 Å wide. Learned potentials proposed poses and paths, and rev-vdW-DF2 gave the structures and the adsorbates' harmonic vibrations. r²SCAN+rVV10, optB88-vdW and RPBE are single points on those. optB88-vdW is close kin to rev-vdW-DF2, so their agreement shows little. RPBE has no dispersion, and can leave a molecule unbound on those structures, which acts as a false barrier to its landing, so its kinetics means little for bulky precursors.", "network": "The steps were listed by rule: the loss of each ligand, the scissions of small fragments, chosen transfers of H and of ligands, and the ways to volatile products. A step outside that list may be faster. A metal complex or silane that any of our cycles doses is taken only in the pose in which it lands, even where a step makes it on the face. Some have a form that is lower by 0.2 to about 2 eV, so such a step can be far too slow. A larger ligand breaks down only by the one or two routes that a rough search with the learned potential PET-MAD found easiest, and takes H in one order. That choice matters: for one Ru precursor, adding other cycles' carbon fragments cut the growth 7 to 600 times, and the precursor's own deposition thousands of times.", "rates": "Harmonic transition-state theory, on the adsorbates' own modes less a saddle's lowest, with those under 50 cm⁻¹ raised to that, and ideal gases with their full entropy. There's no tunnelling, and equivalent paths count once. Diffusion and a molecule's landing in its adsorbed state are assumed to have no barrier. An atom joins or leaves a solid, with no barrier, as a bare adatom. On a flat face a lone one usually lies well above the solid, so the last ligand may leave more easily at a real step or island. A metal atom can also do so with one of the face's O, as at a kink, and in a further run with one halogen. Either can give etching, which may or may not be real. Where DFT's layers of a compound film's own elements, or of Al or Zn, gather into islands, atoms also pass straight between those and the solids, which can speed etching as well as growth, though a step's values are a lone adatom's. Other atoms first have to leave theirs.", "simulation": "Our own mean-field rate equations, with 15 sites a nm² and nothing fitted to measurements, ran from the clean face for up to 100 cycles. Residues can go on building up for thousands, so even a growth that isn't marked as still changing may later fall, or stop. By-products never return, one with a metal, Si or B but no C or H leaves no faster than its vapour pressure in that functional allows (where it isn't also a reactant, and the calculated solids and 100 Pa of O2 can make it up; RPBE's is often many powers of ten above the others', and can give false etching), and the face keeps its structure. In a cycle, residues stay on top and block the face, and a solid that their chemical potentials favour is only noted. The precursor was also run by itself, on the steps that all its cycles on this face share, and once more with its metal's carbides, nitrides, oxides and phosphides free to grow and one atomic layer of the film within reach. Any carbon of its own can also become graphite, with no barrier, in a third such run, and in no other. In those three its own O, and its N except on a nitride, are crowded as its other fragments are. No other solid has a surface of its own, so the model can miss the growth of an oxide that ends a real window. The cycles ended sooner only where they repeated exactly, or were very slow to integrate. Any others are marked as still changing if their deposit varied by over 5% plus 0.005 atoms a nm² in the last 30, unless they swing. A swing's mean can depend on the time steps. The metal and each calculated compound of the film's two elements can grow, with no barrier to nucleation or to mixing, though a bare metal atom reaches a compound only through its pure solid, and one atomic layer of the earlier film can react in each cycle, or in the whole of a reactant's run by itself. Many windows rest on that depth. Si or B that nothing takes up stays adsorbed, so its dose limits itself by assumption. Bare foreign adatoms that are under 1e-20 a site name no solid, unless the face also holds islands of them, or bare carbon chains.", "crowding": "A fragment's binding weakens as in DFT's layers of it, or of one with the same two or more atoms other than H, and steeply beyond the densest, which a small cell can make too sharp for a large ligand. Any other, and NH3, is raised by the layer's spreading pressure times its van der Waals footprint, and if it's volatile by at most its binding. Any attraction in DFT's layers is left out, unless single atoms gather into islands. A gas with a calculated vapour pressure counts as volatile above 1e-4 Pa, a sharp switch that can itself start or stop the growth. Only this cycle's own layers lend their curves, so another cycle on this face may crowd the same fragment differently. A molecule that may lie on top of the layer takes almost no room, so one that evaporates slowly can pile up past a layer. A metal complex's saddle is raised as its reactants are, and any other by the mean of its two sides. There are no hydrogen bonds between unlike species, so NH3 and H2O are hindered too much. In 5678 of our rev-vdW-DF2 calculations of a fragment or a saddle in a layer of another, made after this rule was chosen, the mean rise was 0.52 eV, and 0.80 eV by this rule, whose mean error was 0.50 eV (77% of the rises' mean size). 40% of those layers were of O, CO, Cl or F, and 75% on pure metals. A full layer can jam, since a step's products need their whole size in it, which can give a false lack of growth. Growth can be very sensitive to those sizes: making one residue 7% smaller cut one cycle's a hundredfold, and giving fragments that differ only in H their own sizes, in place of one, moved some onsets by over 200 K, in several functionals alike. The model also assumes that H crowds only H, that bare metal atoms crowd only each other, that a co-reactant's own O, N, halogen, Si, B, Al or Zn species crowd only each other (but for O beside a halide or oxide precursor), and that all the rest crowd each other. In DFT's layers those groups do crowd each other. The assumption stands in for a real layer's defects and for reactions on top of it, so the groups' amounts can add up to more than a real face holds. One further run has a single group. Where a layer was calculated in two cells, and its lone fragment binds more strongly in the wider one than in the narrower, that gain is left out, as is any smaller repulsion."}, "checks_against_measurements": ["This model missed our pass mark against published processes (70% of each outcome right, and temperatures within 50 K, better than guessing their median and 75% in order). So did an earlier version, whose cases guided its changes. It ran at its own doses, on flat faces, and is fitted to no case, but wasn't built blind to any. Growth counted, self-limited or not, at any temperature that the paper tried, unless one foreign solid stayed favoured. The figures are rev-vdW-DF2's. Its new cases are too few for a pass. Of 6 processes that grew the metal, it grew it in 3, but all of those are just old cases with one more dose. In 6 that grew an oxide or a nitride, it grew no metal, but nothing else either. For 7 precursors, its temperatures of decomposition were a mean 219 K from the published ones (42% of the absolute temperature; +162 K with its sign), or 120 K (23%; +40 K) if their carbon can become graphite, against 85 K for guessing their median. Many of the published ones are only upper bounds, and one is disputed. On the old cases, which are no test of the changes, it grew the metal in 19 of the 24 that did (RPBE in 4, and rev-vdW-DF2 in 2 if every adsorbate crowds every other), and wrongly in 3 of the 11 that didn't. It was off by 78 K (16%; +58 K) in 18 lowest reported temperatures of growth, against 47 K for guessing, and by 267 K (50%; +255 K) in 8 of decomposition, or 126 K (24%; +37 K) with graphite, against 86 K. Temperatures outside 50 to 650 °C count as those ends, and without graphite 9 of the 15 precursors didn't decompose below 650 °C. Most of the processes that grew the metal burn the ligands of Ru, Rh or Ir, and none confirms the model's growth from a chloride, or of a silicide or an aluminide.", "The model also missed our pass mark on published processes for Co, Cu, Ni, Pt, W and four nitrides, with no silicide or aluminide among them. They were listed beforehand, but the model was then changed after runs on closely related cycles, and a few weren't calculated. In rev-vdW-DF2 it grew the metal in 13 of 15 that did (7 if every adsorbate crowds every other, and 4 in RPBE), though two of those were only a Cu precursor's own decomposition. The count stayed at 13 until more of nitrogen's steps were added, which made it 14, but that came after these results had been seen, so the gain is no test. It grew the metal in just 2 of 12 more that had been set aside as poorer tests. It grew a conducting nitride in 2 of 10 that did, and only from 450 °C. Of 28 that gave an oxide, another nitride or nothing, it wrongly grew the conductor in 11 (4 with that crowding), and nothing in 14. With O₂ or O₃ as the only co-reactant, all 12 processes of Co, Cu, Ni and W really gave oxides, but it gave the metal in 7. It was off by a mean 122 K (23% of the absolute temperature; +89 K with its sign) in 11 lowest reported temperatures of growth, most of all on the nitrides, against 79 K for guessing their median. In 11 temperatures of decomposition, many only bounds and none on Cu or Ni, it was off by 264 K (51%; +264 K), or 135 K (26%; +84 K) with graphite, against 66 K. Those figures count as 650 °C the 2 that didn't grow below that, and the 7 that didn't decompose (1 with graphite).", "Against the tabulated enthalpies of 26 whole reactions of 12 precursors (halides, carbonyls and RuO₄), for each molecule of precursor, the mean absolute error was 1.57 eV (47% of the mean size) in rev-vdW-DF2, 1.59 (47%) in r²SCAN+rVV10, 1.94 (57%) in optB88-vdW and 1.76 (52%) in RPBE. Every one was too far uphill in every method, so the methods' spread doesn't show this error. VASP repeated three of them in all but RPBE, and was a further 0.05 to 0.36 eV uphill (2% to 13% of the error). In rev-vdW-DF2, 93 differences between them of over 0.3 eV (5.1 on average) were 15% off, and 95% had the right sign. So rev-vdW-DF2 missed our pass mark (0.5 eV and 15%). For 3 that burn two precursors' ligands, the mean absolute error was 5.53 eV (8.9% of the mean size) in rev-vdW-DF2, 4.46 (7.1%) in r²SCAN+rVV10, 5.67 (9.1%) in optB88-vdW and 4.88 (7.8%) in RPBE. So rev-vdW-DF2 missed our pass mark (the same).", "Against 15 barriers of small molecules on Ru, Rh, Ir and NiAl, derived from measurements (three are those of functionals that match molecular beams, one of them RPBE), the mean absolute error was 0.41 eV (46% of the mean size) in rev-vdW-DF2, 0.50 (55%) in r²SCAN+rVV10, 0.35 (39%) in optB88-vdW and 0.16 (18%) in RPBE. On average rev-vdW-DF2 put the 7 from the gas 0.56 eV (77%) too low, the 5 splittings on the surface 0.29 eV (31%) too low and the 3 recombinations 0.28 eV (22%) too high. In rev-vdW-DF2, 29 differences between them of over 0.2 eV (0.87 on average) were 58% off, and 86% had the right sign. So rev-vdW-DF2 missed our pass mark (0.2 eV and 25%, with differences under 50% off and 85% right in sign). RPBE met it. Trends between faces are barely tested. No measured case had a halogen, a precursor or a large ligand, or was on Mo or a silicide.", "Against 9 binding energies of H, O and small molecules on Ru, Rh and Ir, derived from measurements, the mean absolute error was 0.33 eV (29% of the mean size) in rev-vdW-DF2, 0.49 (43%) in r²SCAN+rVV10, 0.33 (29%) in optB88-vdW and 0.29 (25%) in RPBE. In rev-vdW-DF2, all of them were too strong. RPBE's error is mostly that of NH₃ and two alkanes, which it binds too weakly or not at all. In rev-vdW-DF2, 7 differences between them of over 0.2 eV (0.61 on average) were 25% off, and 100% had the right sign. So rev-vdW-DF2 missed our pass mark (0.2 eV and 25%, with differences under 50% off and 85% right in sign). Trends between faces are barely tested. No measured case had a halogen, a precursor or a large ligand, or was on Mo or a compound."], "this_network": {"fragments": 101, "steps": {"with a saddle": 138, "with no saddle on their lowest proposed path": 3, "with an estimated top": 2, "dropped, since a fragment of theirs falls apart by itself": 1}, "layers": 24}, "how_steps_are_given": "Each functional's list is the reaction energy and the barrier (electronic, in eV), and log10 of the rate constant per second at 200, 300 and 400 °C. All are for the bare face, and count from reactants that lie apart, so crowding changes them. A rate is the constant times each reactant's coverage, and a landing's is for one site at its dose's pressure. The bonds and the prefactor are rev-vdW-DF2's, and the prefactor goes with the electronic barrier at 300 °C. The lists of fastest steps rank only scissions, chosen transfers and desorption, and not additions or most other reverse steps, which may be faster.", "cycle": {"simulation": "rev-vdW-DF2's at 400 °C", "outcome": "no growth of NiSi, with solid Si3N4 favoured", "route": "A closed route for one unit of film, which doesn't run at any useful rate. It's pieced together from the commonest steps in any of that simulation's cycles, with a preference for taking up a co-reactant and for ordinary by-products.", "net": {"reaction": "NiCp(NO)(g) + 12/5 SiH2Cl2(g) → NiSi(s) + 4/5 CpH(g) + 7/5 SiCl2(g) + CO(g) + 2 HCl(g) + NH3(g)", "electronic energy, and free energy at 200, 300 and 400 °C with each gas at 1 bar, in eV": {"rev-vdW-DF2": [0.69, -1.24, -1.64, -2.05], "r²SCAN+rVV10": [1.05, -0.87, -1.28, -1.69], "optB88-vdW": [0.85, -1.08, -1.49, -1.89], "RPBE": [0.69, -1.24, -1.65, -2.05]}, "agreement": "The functionals agree on the sign at 300 °C, where they differ by up to 0.37 eV, or 24% of its mean size.", "by_other_methods": {"about": "Enthalpy at 298 K, partly from measurement. The gases and the solid's free atoms are in each method, in Gaussians, with rev-vdW-DF2's vibrations. The atoms condense by their elements' measured enthalpies of sublimation (CRC Handbook, 2000), and a compound forms from its elements in rev-vdW-DF2. It has no spin–orbit coupling, whose lowering of a heavy atom would put deposition further downhill. No rate or simulation uses it. Against the tabulated enthalpies of 12 reductions of gaseous halides and oxides by H₂, the mean absolute error was 0.46 eV (20% of the mean size) in ωB97M-V, 0.55 (23%) in ωB97M(2) and 0.35 (15%) in CCSD(T). So ωB97M-V missed our pass mark (0.5 eV and 15%). On the 26 reactions by which the slabs' methods were checked, the mean absolute error was 0.72 eV (21% of the mean size) in ωB97M-V, 0.85 (25%) in ωB97M(2) and 0.32 (9.4%) in CCSD(T). On the 3 that burn ligands, the mean absolute error was 1.68 eV (2.7% of the mean size) in ωB97M-V, 1.68 (2.7%) in ωB97M(2) and 0.32 (2.1%) in CCSD(T) (on the 1 that gave a value). No scored case had Rh or Ir. The double hybrid ωB97M(2) can break down on Ni and Co complexes: it gives 4.0 eV for Ni(CO)4 → Ni + 4 CO, over twice CCSD(T)'s 1.9. No scored case had Co.", "enthalpy_at_25_°C_eV": {"CCSD(T)": 0.39, "ωB97M-V": -0.99, "ωB97M(2)": 0.92}}}, "doses": [{"dose": "NiCp(NO)", "sum": "NiCp(NO)(g) + 7/5 Si* → NiSi(s) + 2/5 CpH(g) + 2/5 cyclo[CH(Si)CHCHCHCH]* + 1/5 CHCHCHC* + 1/5 CO(g) + N* + 4/5 O*", "steps": [{"step": "NiCp(NO)(g) → NiCp(NO)*", "rev-vdW-DF2": [-2.83, 0.0, 3.8, 3.8, 3.7], "r²SCAN+rVV10": [-3.32, 0.0, 3.8, 3.8, 3.7], "optB88-vdW": [-2.93, 0.0, 3.8, 3.8, 3.7], "RPBE": [-1.33, 0.0, 3.8, 3.8, 3.7]}, {"step": "NiCp(NO)* → Ni(Cp)* + NO*", "rev-vdW-DF2": [-0.76, 0.29, 9.9, 10.5, 10.8], "r²SCAN+rVV10": [-0.9, 0.28, 10.0, 10.5, 10.8], "optB88-vdW": [-0.61, 0.28, 10.0, 10.5, 10.9], "RPBE": [-0.42, 0.3, 9.8, 10.4, 10.7], "bonds_at_the_saddle": "Ni–N 2.35 Å", "log10_prefactor": 13.0}, {"step": "Ni(Cp)* → Ni* + (Cp)*", "rev-vdW-DF2": [-0.24, 0.73, 5.4, 6.7, 7.6], "r²SCAN+rVV10": [-0.34, 0.82, 4.5, 5.9, 6.9], "optB88-vdW": [-0.26, 0.71, 5.7, 6.9, 7.8], "RPBE": [-0.2, 0.81, 4.6, 6.0, 7.0], "bonds_at_the_saddle": "Ni–C 2.64 Å", "log10_prefactor": 13.1}, {"step": "(Cp)* → cyclo[CCHCHCHCH]* + H*", "times": "1/5", "rev-vdW-DF2": [0.31, 1.56, -0.6, 2.1, 3.9], "r²SCAN+rVV10": [0.28, 1.74, -2.5, 0.5, 2.6], "optB88-vdW": [0.25, 1.51, 0.0, 2.5, 4.3], "RPBE": [0.3, 1.42, 0.9, 3.3, 5.0], "bonds_at_the_saddle": "C–H 1.56 Å", "log10_prefactor": 15.8}, {"step": "(Cp)* + Si* → cyclo[CH(Si)CHCHCHCH]*", "times": "2/5", "rev-vdW-DF2": [0.33, 0.81, 5.3, 6.8, 7.8], "r²SCAN+rVV10": [0.38, 0.97, 3.5, 5.3, 6.6], "optB88-vdW": [0.29, 0.75, 5.9, 7.3, 8.3], "RPBE": [0.43, 0.81, 5.2, 6.7, 7.8], "bonds_at_the_saddle": "Si–C 2.58 Å", "log10_prefactor": 13.9}, {"step": "cyclo[CCHCHCHCH]* → CHCHCHCHC*", "times": "1/5", "rev-vdW-DF2": [-0.34, 1.4, -2.0, 0.5, 2.2], "r²SCAN+rVV10": [-0.38, 1.45, -2.6, 0.0, 1.8], "optB88-vdW": [-0.38, 1.49, -3.0, -0.3], "RPBE": [1.58, -3.9, -1.1, 0.9], "bonds_at_the_saddle": "C–C 2.04 Å", "log10_prefactor": 12.8}, {"step": "CHCHCHCHC* → CCHCHCHC* + H*", "times": "1/5", "rev-vdW-DF2": [0.81, 1.36, 0.9, 3.2, 4.8], "r²SCAN+rVV10": [0.78, 1.44, 0.1, 2.5, 4.2], "optB88-vdW": [0.83, 1.38, 0.6, 2.9, 4.6], "RPBE": [0.84, 1.23, 2.2, 4.3, 5.7], "bonds_at_the_saddle": "C–H 1.80 Å", "log10_prefactor": 15.1}, {"step": "(Cp)* + H* → CpH*", "times": "2/5", "rev-vdW-DF2": [-0.05, 0.89, 4.3, 6.0, 7.1], "r²SCAN+rVV10": [0.06, 1.03, 2.9, 4.8, 6.1], "optB88-vdW": [-0.06, 0.88, 4.4, 6.0, 7.2], "RPBE": [-0.05, 0.88, 4.5, 6.1, 7.2], "bonds_at_the_saddle": "C–H 1.70 Å", "log10_prefactor": 13.8}, {"step": "CpH* → CpH(g)", "times": "2/5", "rev-vdW-DF2": [2.32, 2.32, -5.2, -1.1, 1.8], "r²SCAN+rVV10": [2.72, 2.72, -9.6, -4.6, -1.2], "optB88-vdW": [2.23, 2.23, -4.3, -0.3, 2.5], "RPBE": [1.05, 1.05, 8.3, 10.1, 11.4], "log10_prefactor": 19.3}, {"step": "CCHCHCHC* → CHCHCHC* + C*", "times": "1/5", "rev-vdW-DF2": [-0.26, 1.56, -2.7, 0.1, 2.1], "r²SCAN+rVV10": [-0.48, 1.54, -2.4, 0.4, 2.3], "optB88-vdW": [-0.27, 1.53, -2.4, 0.4, 2.4], "RPBE": [-0.2, 1.52, -2.2, 0.5, 2.5], "bonds_at_the_saddle": "C–C 2.21 Å", "log10_prefactor": 13.9}, {"step": "NO* → N* + O*", "rev-vdW-DF2": [-3.03, 0.23, 11.2, 11.6, 11.9], "r²SCAN+rVV10": [-3.25, 0.24, 11.1, 11.5, 11.8], "optB88-vdW": [-3.1, 0.21, 11.4, 11.7, 12.0], "RPBE": [-2.95, 0.21, 11.4, 11.8, 12.0], "bonds_at_the_saddle": "N–O 1.83 Å", "log10_prefactor": 13.6}, {"step": "C* + O* → CO*", "times": "1/5", "rev-vdW-DF2": [0.96, 2.12, -9.1, -5.2, -2.5], "r²SCAN+rVV10": [1.22, 2.3, -11.0, -6.8, -3.8], "optB88-vdW": [1.0, 2.17, -9.7, -5.7, -2.8], "RPBE": [0.62, 2.07, -8.6, -4.8, -2.1], "bonds_at_the_saddle": "C–O 2.09 Å", "log10_prefactor": 13.5}, {"step": "CO* → CO(g)", "times": "1/5", "rev-vdW-DF2": [1.24, 1.24, 3.1, 5.3, 6.7], "r²SCAN+rVV10": [1.35, 1.35, 1.9, 4.3, 5.9], "optB88-vdW": [1.2, 1.2, 3.5, 5.5, 7.0], "RPBE": [0.86, 0.86, 7.1, 8.5, 9.5], "log10_prefactor": 16.1}, {"step": "Ni* → Ni(s)"}, {"step": "Ni(s) + Si* → NiSi(s)"}]}, {"dose": "SiH2Cl2", "sum": "2/5 cyclo[CH(Si)CHCHCHCH]* + 12/5 SiH2Cl2(g) + 1/5 CHCHCHC* + N* + 4/5 O* → 2/5 CpH(g) + 7/5 SiCl2(g) + 4/5 CO(g) + 2 HCl(g) + NH3(g) + 7/5 Si*", "steps": [{"step": "cyclo[CH(Si)CHCHCHCH]* → (Cp)* + Si*", "times": "2/5", "rev-vdW-DF2": [-0.33, 8.8, 9.7, 10.3], "r²SCAN+rVV10": [-0.38, 0.6, 7.5, 8.6, 9.4], "optB88-vdW": [-0.29, 0.46, 9.0, 9.9, 10.4], "RPBE": [-0.43, 0.39, 9.8, 10.5, 11.0], "bonds_at_the_saddle": "Si–C 2.58 Å", "log10_prefactor": 13.9}, {"step": "SiH2Cl2(g) → SiH2Cl2*", "times": "12/5", "rev-vdW-DF2": [0.0, 4.9, 4.9, 4.8], "r²SCAN+rVV10": [-1.8, 0.0, 4.9, 4.9, 4.8], "optB88-vdW": [-1.43, 0.0, 4.9, 4.9, 4.8], "RPBE": [-0.38, 0.0, 4.7, 4.1, 3.8]}, {"step": "CHCHCHC* → CHCHC* + CH*", "times": "1/5", "rev-vdW-DF2": [0.11, 1.78, -5.1, -1.9, 0.4], "r²SCAN+rVV10": [-0.04, 1.88, -6.1, -2.7, -0.4], "optB88-vdW": [0.13, 1.82, -5.5, -2.3, 0.0], "RPBE": [0.14, 1.83, -5.6, -2.3, 0.0], "bonds_at_the_saddle": "C–C 2.30 Å", "log10_prefactor": 13.8}, {"step": "SiH2Cl2* → SiH2Cl* + Cl*", "times": "12/5", "rev-vdW-DF2": [-0.03, 10.8, 11.2, 11.5], "r²SCAN+rVV10": [0.0, 0.22, 10.3, 10.8, 11.1], "optB88-vdW": [-0.05, 0.07, 11.9, 12.1, 12.2], "RPBE": [-0.28, 0.01, 12.5, 12.6, 12.6], "bonds_at_the_saddle": "Si–Cl 3.12 Å", "log10_prefactor": 12.7}, {"step": "CHCHC* → C2H2* + C*", "times": "1/5", "rev-vdW-DF2": [0.48, 1.31, -0.5, 1.9, 3.5], "r²SCAN+rVV10": [0.36, 1.36, -1.0, 1.4, 3.2], "optB88-vdW": [1.33, -0.8, 1.7, 3.4], "RPBE": [0.46, 1.32, -0.6, 1.8, 3.5], "bonds_at_the_saddle": "C–C 2.22 Å", "log10_prefactor": 13.4}, {"step": "SiH2Cl* → SiHCl* + H*", "times": "12/5", "rev-vdW-DF2": [-0.67, 0.26, 10.9, 11.3, 11.6], "r²SCAN+rVV10": [-0.91, 0.26, 10.9, 11.3, 11.6], "optB88-vdW": [-0.63, 0.29, 10.6, 11.1, 11.4], "RPBE": [-0.68, 0.31, 10.4, 10.9, 11.3], "bonds_at_the_saddle": "Si–H 2.59 Å", "log10_prefactor": 13.6}, {"step": "SiHCl* → SiCl* + H*", "times": "12/5", "rev-vdW-DF2": [-0.3, 0.27, 10.1, 10.6, 10.9], "r²SCAN+rVV10": [-0.26, 0.41, 8.6, 9.3, 9.9], "optB88-vdW": [-0.29, 0.28, 10.0, 10.5, 10.9], "RPBE": [-0.29, 0.3, 9.8, 10.3, 10.7], "bonds_at_the_saddle": "Si–H 2.17 Å", "log10_prefactor": 13.0}, {"step": "C2H2* → 2 CH*", "times": "1/5", "rev-vdW-DF2": [0.01, 1.13, 3.5, 4.9], "r²SCAN+rVV10": [-0.09, 1.21, 0.6, 2.8, 4.3], "optB88-vdW": [-0.01, 1.16, 1.2, 3.3, 4.7], "RPBE": [0.07, 1.19, 0.9, 3.0, 4.5], "bonds_at_the_saddle": "C–C 2.19 Å", "log10_prefactor": 13.4}, {"step": "CH* → C* + H*", "times": "3/5", "rev-vdW-DF2": [0.46, 0.96, 3.9, 5.5, 6.7], "r²SCAN+rVV10": [0.38, 1.01, 3.4, 5.1, 6.3], "optB88-vdW": [1.04, 3.1, 4.9, 6.1], "RPBE": [0.55, 1.08, 2.7, 4.5, 5.8], "bonds_at_the_saddle": "C–H 1.78 Å", "log10_prefactor": 14.0}, {"step": "(Cp)* + H* → CpH*", "times": "2/5", "values": "as above"}, {"step": "CpH* → CpH(g)", "times": "2/5", "values": "as above"}, {"step": "C* + O* → CO*", "times": "4/5", "values": "as above"}, {"step": "CO* → CO(g)", "times": "4/5", "values": "as above"}, {"step": "H* + N* → NH*", "rev-vdW-DF2": [-0.16, 1.19, 0.9, 3.1, 4.6], "r²SCAN+rVV10": [-0.1, 1.38, -1.1, 1.4, 3.2], "optB88-vdW": [-0.13, 1.26, 0.2, 2.5, 4.1], "RPBE": [-0.25, 1.2, 0.8, 3.0, 4.5], "bonds_at_the_saddle": "N–H 1.53 Å", "log10_prefactor": 13.6}, {"step": "NH* + H* → NH2*", "rev-vdW-DF2": [0.29, 1.36, -0.4, 2.0, 3.7], "r²SCAN+rVV10": [0.41, 1.58, -2.8, 0.0, 2.0], "optB88-vdW": [0.33, 1.42, -1.1, 1.4, 3.2], "RPBE": [0.21, 1.35, -0.4, 2.0, 3.7], "bonds_at_the_saddle": "N–H 1.54 Å", "log10_prefactor": 13.9}, {"step": "NH2* + H* → NH3*", "rev-vdW-DF2": [0.31, 0.93, 3.9, 5.5, 6.7], "r²SCAN+rVV10": [0.4, 1.02, 2.9, 4.7, 6.0], "optB88-vdW": [0.36, 0.97, 3.4, 5.2, 6.4], "RPBE": [0.22, 0.87, 4.5, 6.1, 7.1], "bonds_at_the_saddle": "N–H 1.46 Å", "log10_prefactor": 13.7}, {"step": "NH3* → NH3(g)", "rev-vdW-DF2": [1.11, 1.11, 5.1, 7.0, 8.2], "r²SCAN+rVV10": [1.31, 1.31, 3.0, 5.2, 6.8], "optB88-vdW": [1.07, 1.07, 5.5, 7.3, 8.5], "RPBE": [0.6, 0.6, 10.5, 11.4, 12.1], "log10_prefactor": 16.7}, {"step": "SiCl* + Cl* → SiCl2*", "times": "7/5", "rev-vdW-DF2": [0.34, 0.75, 4.2, 5.6, 6.6], "r²SCAN+rVV10": [0.32, 0.84, 3.2, 4.8, 5.9], "optB88-vdW": [0.3, 0.71, 4.6, 6.0, 6.9], "RPBE": [0.4, 0.84, 3.3, 4.9, 5.9], "bonds_at_the_saddle": "Si–Cl 2.30 Å", "log10_prefactor": 12.2}, {"step": "SiCl2* → SiCl2(g)", "times": "7/5", "rev-vdW-DF2": [2.65, 2.65, -10.0, -5.3, -2.0], "r²SCAN+rVV10": [3.19, 3.19, -15.8, -10.1, -6.1], "optB88-vdW": [2.61, 2.61, -9.6, -4.9, -1.7], "RPBE": [1.91, 1.91, -2.1, 1.2, 3.5], "log10_prefactor": 18.0}, {"step": "SiCl* + H* → HCl* + Si*", "times": "2", "note": "Its top isn't a converged saddle, but is held where a learned potential's was.", "rev-vdW-DF2": [1.57, 1.57, -2.2, 0.8, 2.8], "r²SCAN+rVV10": [1.74, 1.74, -4.0, -0.7, 1.6], "optB88-vdW": [1.63, 1.63, -2.9, 0.1, 2.1], "RPBE": [1.62, 1.62, -3.4, -0.5, 1.6], "log10_prefactor": 14.6}, {"step": "HCl* → HCl(g)", "times": "2", "rev-vdW-DF2": [0.23, 0.23, 11.7, 12.0, 12.2], "r²SCAN+rVV10": [0.28, 0.28, 11.2, 11.6, 11.8], "optB88-vdW": [0.26, 0.26, 11.5, 11.8, 12.1], "RPBE": [-0.13, 0.0, 13.0, 13.1, 13.1], "log10_prefactor": 14.1}, {"step": "Cl* + Si* → SiCl*", "rev-vdW-DF2": [-0.02, 0.46, 7.5, 8.4, 9.0], "r²SCAN+rVV10": [0.08, 0.62, 5.8, 7.0, 7.8], "optB88-vdW": [-0.05, 0.42, 7.9, 8.7, 9.3], "RPBE": [0.45, 7.6, 8.5, 9.1], "bonds_at_the_saddle": "Si–Cl 2.17 Å", "log10_prefactor": 12.4}]}]}, "competing_reactions": {"fastest_steps_of_each_reactant_and_ligand": {"NiCp(NO)*": [{"step": "NiCp(NO)* → Ni(Cp)* + NO*", "values": "as above"}, {"step": "NiCp(NO)* → Ni(NO)* + (Cp)*", "note": "Its lowest proposed path only rose, with no saddle, so the barrier is a lower bound for that path.", "rev-vdW-DF2": [-0.49, 0.84, 4.6, 6.1, 7.1], "r²SCAN+rVV10": [-0.68, 0.97, 3.1, 4.9, 6.1], "optB88-vdW": [-0.34, 0.82, 4.8, 6.2, 7.3], "RPBE": [-0.19, 0.96, 3.3, 5.0, 6.2], "log10_prefactor": 13.4}, {"step": "NiCp(NO)* → Ni(cyclo[CCHCHCHCH])(NO)* + H*", "rev-vdW-DF2": [-0.12, 1.38, -0.3, 1.9, 3.5], "r²SCAN+rVV10": [-0.29, 1.4, -0.6, 1.7, 3.3], "optB88-vdW": [-0.07, 1.45, -1.1, 1.3, 3.0], "RPBE": [0.33, 1.6, -2.7, -0.1, 1.8], "bonds_at_the_saddle": "C–H 1.52 Å", "log10_prefactor": 14.1}, {"step": "NiCp(NO)* → NiCp(NO)(g)", "rev-vdW-DF2": [2.83, 2.83, -12.3, -7.1, -3.5], "r²SCAN+rVV10": [3.32, 3.32, -17.5, -11.4, -7.2], "optB88-vdW": [2.93, 2.93, -13.3, -8.0, -4.3], "RPBE": [1.33, 1.33, 3.8, 6.1, 7.8], "log10_prefactor": 17.8}], "SiH2Cl2*": [{"step": "SiH2Cl2* → SiH2Cl* + Cl*", "values": "as above"}, {"step": "SiH2Cl2* → SiHCl2* + H*", "rev-vdW-DF2": [-0.05, 7.4, 8.2, 8.9], "r²SCAN+rVV10": [-0.09, 0.51, 6.9, 7.9, 8.5], "optB88-vdW": [-0.07, 0.43, 7.7, 8.5, 9.1], "RPBE": [-0.05, 0.4, 8.1, 8.8, 9.4], "bonds_at_the_saddle": "Si–H 2.03 Å", "log10_prefactor": 12.4}, {"step": "SiH2Cl2* → SiH2Cl2(g)", "rev-vdW-DF2": [1.3, 4.0, 5.8], "r²SCAN+rVV10": [1.8, 1.8, -1.8, 1.4, 3.6], "optB88-vdW": [1.43, 1.43, 2.0, 4.6, 6.3], "RPBE": [0.38, 0.38, 13.0, 13.1, 13.1], "log10_prefactor": 17.2}], "(Cp)*": [{"step": "(Cp)* → CHCHCHCHCH*", "rev-vdW-DF2": [0.39, 1.22, 0.6, 2.7, 4.3], "r²SCAN+rVV10": [0.46, 1.29, -0.2, 2.1, 3.8], "optB88-vdW": [0.3, 1.26, 0.2, 2.4, 4.0], "RPBE": [0.48, 1.32, -0.5, 1.9, 3.6], "bonds_at_the_saddle": "C–C 2.10 Å", "log10_prefactor": 13.5}, {"step": "(Cp)* → cyclo[CCHCHCHCH]* + H*", "values": "as above"}], "NO*": [{"step": "NO* → N* + O*", "values": "as above"}, {"step": "NO* → NO(g)", "rev-vdW-DF2": [2.61, 2.61, -10.2, -5.4, -2.1], "r²SCAN+rVV10": [2.76, 2.76, -11.7, -6.7, -3.2], "optB88-vdW": [2.64, 2.64, -10.5, -5.7, -2.3], "RPBE": [1.82, 1.82, -1.7, 1.6, 3.8], "log10_prefactor": 17.5}]}, "the_precursor_alone": {"about": "One dose and purge of the precursor on the clean face at 400 °C, in rev-vdW-DF2's simulation.", "gases_given_off_less_taken_up_per_nm2": {"NiCp(NO)(g)": -3.7, "CpH(g)": 0.57, "C2H2(g)": 0.13, "CH2CHCCH(g)": 0.064, "H2(g)": 0.014, "CO(g)": 0.0072}, "left_on_each_nm2": {"N*": 3.7, "O*": 3.7, "cyclo[CH(Si)CHCHCHCH]*": 2.6, "CHCHCHC*": 0.44, "C2*": 0.05}, "one_of_its_routes": "2 NiSi(s) + NiCp(NO)(g) → Ni2Si(s) + Ni* + cyclo[CH(Si)CHCHCHCH]* + N* + O*", "steps": [{"step": "NiCp(NO)(g) → NiCp(NO)*", "values": "as above"}, {"step": "NiCp(NO)* → Ni(Cp)* + NO*", "values": "as above"}, {"step": "Ni(Cp)* → Ni* + (Cp)*", "values": "as above"}, {"step": "NO* → N* + O*", "values": "as above"}, {"step": "2 NiSi(s) → Ni2Si(s) + Si*"}, {"step": "(Cp)* + Si* → cyclo[CH(Si)CHCHCHCH]*", "values": "as above"}]}, "by_thermodynamics": {"about": "Each reactant's most favourable overall reaction by itself or with the film, whatever its rate, among the calculated solids and this network's gases, by rev-vdW-DF2's free energy at 300 °C.", "NiCp(NO)": {"reaction": "27/2 NiSi(s) + NiCp(NO)(g) → 29/4 Ni2Si(s) + 1/4 Si3N4(s) + 1/2 SiO2(s) + 5 SiC(s) + 5/2 H2(g)", "electronic energy, and free energy at 200, 300 and 400 °C with each gas at 1 bar, in eV": {"rev-vdW-DF2": [-8.32, -9.11, -9.18, -9.25], "r²SCAN+rVV10": [-9.8, -10.59, -10.66, -10.72], "optB88-vdW": [-8.98, -9.77, -9.84, -9.9], "RPBE": [-5.87, -6.66, -6.74, -6.8]}, "agreement": "The functionals agree on the sign at 300 °C, where they differ by up to 3.92 eV, or 43% of its mean size."}, "SiH2Cl2": {"reaction": "1/2 NiSi(s) + SiH2Cl2(g) → 1/2 NiSi2(s) + 1/2 SiCl4(g) + H2(g)", "electronic energy, and free energy at 200, 300 and 400 °C with each gas at 1 bar, in eV": {"rev-vdW-DF2": [-0.1, -0.29, -0.32, -0.35], "r²SCAN+rVV10": [-0.14, -0.33, -0.36, -0.39], "optB88-vdW": [-0.02, -0.21, -0.24, -0.28], "RPBE": [0.04, -0.15, -0.18, -0.21]}, "agreement": "The functionals agree on the sign at 300 °C, where they differ by up to 0.18 eV, or 65% of its mean size."}}, "decomposition_in_the_gas": {"method": "Single points in Gaussian bases in our DFT code, on PBE0-D3(BJ) structures, for the single steps that a search with the learned potential OrbMol-v2 found likeliest. Saddles have transition-state theory's rates, and bonds that break without one a ceiling, from rejoining at every collision. The rates are for 10 Pa of the vapour in 100 Pa of N2, and are forward ones alone, so less is lost where the products rejoin. Surfaces, chains and routes of several steps aren't counted, and can be far faster. Against 5 measured rates of silanes' and aluminium alkyls' eliminations at high pressure, the rates were off by a mean factor of 18.1 in ωB97M-V, 19.8 in PBE0-D3(BJ) and 86.0 in r²SCAN-D4. As free-energy barriers, in ωB97M-V, 8 differences between them of over 0.2 eV (0.68 on average) were 29% off, and 100% had the right sign. So ωB97M-V missed our pass mark (tenfold, with differences under 50% off and 85% right in sign). No transition metal's rate was checked, nor the slowing at low pressure. These rates aren't in the simulation.", "NiCp(NO)": {"fastest_at_400_°C": "NiCp(NO) → NiCp + NO", "doubts": ["Some of these results are doubtful; see the notes after them."], "log10 of a ceiling on the calculated channels' forward rate per second at 200, 300 and 400 °C": {"ωB97M-V": [-5.5, -1.3, 1.3], "PBE0-D3(BJ)": [-10.2, -5.0, -1.4], "r²SCAN-D4": [-22.2, -14.8, -9.7], "ωB97M(2)": [-17.9, -11.3, -6.7], "CCSD(T)": [-17.3, -10.8, -6.3]}, "notes_on_the_results": {"doubts": ["ωB97M-V's energy of NiCp(NO) → NiCp + NO is 108 kJ/mol below CCSD(T)'s 351 (both electronic), so the main value is unsure."]}}, "SiH2Cl2": {"fastest_at_400_°C": "SiH2Cl2 → SiHCl + HCl", "log10 of the calculated channels' forward rate per second at 200, 300 and 400 °C": {"ωB97M-V": [-18.9, -13.3, -9.4], "PBE0-D3(BJ)": [-17.4, -12.1, -8.4], "r²SCAN-D4": [-18.2, -12.7, -8.9], "ωB97M(2)": [-19.7, -14.0, -10.0], "CCSD(T)": [-19.3, -13.6, -9.7]}}}}, "simulated_growth": {"about": "Simulated every 25 °C. Growth is the metal's atoms a nm² in the last cycle, and counts from 0.15. It's unlimited, as in chemical vapour deposition, if it's over 30 or if a dose of the precursor by itself still deposits over a quarter as much after 200 to 1,900 s of it, on the shared steps, which lack any traps or routes that this cycle's add. That deposit may then still be changing, by tenfold or more. What one reactant deposits otherwise is named at about that share, and etching is a net loss of the metal. Such rates assume an endless supply of gas. Self-limited growth needn't be saturated, since the cycle may clear the residues that stop a reactant by itself. A window is where growth is self-limited, the metal's share of the deposit is within 9 at.% of the film's, the precursor doesn't go on depositing with its residues, and no foreign solid is named. One is named only if it's favoured at the end of every dose (in unlimited growth, of the precursor's), among the elements and the incomplete set of compounds, nearly all binary, that were calculated. The face also has to hold over one atom a nm² of each of its foreign elements, even if only in whole ligands, so a solid may be favoured within a window too. Of several, the one that gains most for each of its atoms is named, though another may be more stable. All four functionals put every checked deposition from a halide, a carbonyl or RuO4 too far uphill, by about half of its enthalpy's mean size, so a lack of growth, or etching, may be false even where they agree.", "doubt": "Any metal from the precursor by itself grows at this compound face's rates, though it would soon cover the face, so such growth may be false. The precursor's carbon has no sink in the model's main runs, so any that stays shuts the face, and limits the growth by assumption. A lack of deposition by the precursor alone, or a window's upper end, is therefore no sign that it's stable. In the other limit, if its carbon can also become graphite with no barrier, which may be too easy, the precursor alone still stops up to 650 °C in rev-vdW-DF2. Other residues, or fragments that don't reach bare C, can still shut the face, so that is no sign of stability either.", "rev-vdW-DF2": {"outcomes": {"50 to 525 °C": "no growth of NiSi, with solid Si3N4 favoured", "550 to 575 °C": "unlimited growth, off the film's composition, with solid Si3N4 favoured", "650 °C": "unlimited growth, off the film's composition, with solid Si3N4 favoured"}, "°C": [100, 150, 200, 250, 300, 350, 400], "Ni in a cycle": [0, 0, 0, 0, 0, 0, 0], "Si in a cycle": [0, 0, 0.0087, 0, 0, 0, 0], "Ni from the precursor alone, with no sink for its carbon": [0, 0, 0, 0, 0, 0, 0], "Ni from the precursor alone, if its residues can form solids, and its carbon graphite, with no barrier": [0, 0, 0, 0, 0, 0, 0], "still_changing_in_the_last_cycle": "250 °C", "C left in broken ligands by its first dose": [13, 13, 15, 16, 15, 15, 15], "at_400_°C_where_the_cycles_give_no_growth": {"left_on_each_nm2": {"Si*": 15, "N*": 4.2, "O*": 4.1}, "most_limiting_step": "The face is still slowly filling with N, of which the doses remove less than they bring."}}, "r²SCAN+rVV10": {"outcomes": {"50 to 575 °C": "no growth of NiSi, with solid Si3N4 favoured", "600 to 650 °C": "unlimited growth, off the film's composition, with solid Si3N4 favoured"}, "°C": [100, 150, 200, 250, 300, 350, 400], "Ni in a cycle": [0, 0, 0, 0, 0, 0, 0], "Si in a cycle": [0.016, 0, 0, 0, 0.0054, 0.0054, 0.0056], "Ni from the precursor alone, with no sink for its carbon": [0, 0, 0, 0, 0, 0, 0], "Ni from the precursor alone, if its residues can form solids, and its carbon graphite, with no barrier": [0, 0, 0, 0, 0, 0, 0], "C left in broken ligands by its first dose": [13, 13, 13, 15, 15, 15, 15], "at_400_°C_where_the_cycles_give_no_growth": {"left_on_each_nm2": {"Si*": 15, "N*": 4.4, "O*": 4.4, "CHCHCHC*": 0.29}, "most_limiting_step": "The face is still slowly filling with C, N and O, of which the doses remove less than they bring."}}, "optB88-vdW": {"outcomes": {"50 to 525 °C": "no growth of NiSi, with solid Si3N4 favoured", "550 to 575 °C": "unlimited growth, off the film's composition, with solid Si3N4 favoured", "600 to 650 °C": "unlimited growth, off the film's composition, with solid C favoured"}, "°C": [100, 150, 200, 250, 300, 350, 400], "Ni in a cycle": [0, 0, 0, 0, 0, 0, 0], "Si in a cycle": [0, 0, 0.011, 0, 0, 0, 0], "Ni from the precursor alone, with no sink for its carbon": [0, 0, 0, 0, 0, 0, 0], "Ni from the precursor alone, if its residues can form solids, and its carbon graphite, with no barrier": [0, 0, 0, 0, 0, 0, 0], "still_changing_in_the_last_cycle": "250 °C", "C left in broken ligands by its first dose": [13, 14, 16, 16, 15, 15, 15], "at_400_°C_where_the_cycles_give_no_growth": {"left_on_each_nm2": {"Si*": 14, "O*": 4.2, "N*": 4.1}}}, "RPBE": {"outcomes": {"50 to 175 °C": "no growth of NiSi, with solid Si3N4 favoured", "200 to 350 °C": "no growth of NiSi, with solid SiO2 favoured", "375 to 550 °C": "no growth of NiSi, with solid Si3N4 favoured", "575 °C": "unlimited growth, off the film's composition, with solid Si3N4 favoured", "600 to 650 °C": "unlimited growth, with solid Si3N4 favoured"}, "°C": [100, 150, 200, 250, 300, 350, 400], "Ni in a cycle": [0, 0, 0.0096, 0.021, 0.014, 0.0071, 0.0055], "Si in a cycle": [0, 0, 0.005, 0.012, 0.044, 0.013], "Ni from the precursor alone, with no sink for its carbon": [0, 0, 0, 0, 0, 0, 0.021], "Ni from the precursor alone, if its residues can form solids, and its carbon graphite, with no barrier": [0, 0, 0, 0, 0, 0, 0.022], "still_changing_in_the_last_cycle": "50, 250 to 325, 375 to 400 and 450 to 500 °C", "earlier_cycles_that_did_grow_where_the_last_doesn't,_if_ten_or_more": {"275 °C": 14, "300 °C": 12, "325 °C": 11, "350 °C": 12}, "C left in broken ligands by its first dose": [13, 15, 15, 15, 15, 11, 8.1], "at_400_°C_where_the_cycles_give_no_growth": {"most_limiting_step": "None was found within a few cycles, but making SiCl2* → SiCl2(g) ten times faster both ways helps later. Over the last 20 of 200 more cycles the mean growth is 0.0033 with that haste, and 0.00033 without. No other step was followed so long."}}, "rev-vdW-DF2, if every adsorbate crowds every other": {"50 to 175 °C": "no growth of NiSi, with solid Si3N4 favoured", "200 to 625 °C": "no growth of NiSi, with solid SiO2 favoured", "650 °C": "unlimited growth, off the film's composition, with solid Si3N4 favoured"}, "rev-vdW-DF2, if a metal atom can join or leave the film with one halogen, as at a kink": {"50 to 525 °C": "no growth of NiSi, with solid Si3N4 favoured", "550 to 575 °C": "unlimited growth, off the film's composition, with solid Si3N4 favoured", "600 to 625 °C": "unlimited growth, off the film's composition, with solid C favoured", "650 °C": "unlimited growth, off the film's composition, with solid Si3N4 favoured"}}, "one_simulated_cycle": {"about": "Cycle 100 of rev-vdW-DF2's simulation at 400 °C, on each nm². Only the largest amounts are given.", "doses": [{"dose": "NiCp(NO)", "gases_given_off_less_taken_up": {}, "left_after_its_purge": {"Si*": 15, "N*": 4.2, "O*": 4.1}, "change_in_solids": {}}, {"dose": "SiH2Cl2", "gases_given_off_less_taken_up": {"SiH2Cl2(g)": -0.022, "H2(g)": 0.02, "SiCl2(g)": 0.019}, "left_after_its_purge": {"Si*": 15, "N*": 4.2, "O*": 4.1}, "change_in_solids": {}}]}, "simulated_window_up_to_400_°C": {"rev-vdW-DF2": "none", "r²SCAN+rVV10": "none", "optB88-vdW": "none", "RPBE": "none", "agreement": "No functional has one.", "rev-vdW-DF2, if every adsorbate crowds every other": "none", "rev-vdW-DF2, if a metal atom can join or leave the film with one halogen, as at a kink": "none"}}